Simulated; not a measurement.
{"formula": "Ba(BF4)2", "space_group": "R-3m", "property": "infrared spectrum", "method": {"name": "r²SCAN, from the harmonic vibrations at Γ and the Born charges", "program": "dft", "known_error": "In our tests of r²SCAN on 200 measured infrared and Raman lines of 41 crystals, half of the frequencies were within 1.6% and nine in ten within 7%, soft ones worst, but no intensity was compared with a measurement."}, "notes": ["By symmetry, the optical modes are 4A1g + 5Eg, seen in Raman spectra alone; 4A2u + 5Eu, seen in infrared spectra alone; and A1u + A2g, seen in neither.", "Only a few kinds of bond are examined in naming a mode's motion, so it may also stretch others.", "The lines are at their harmonic, transverse frequencies. Stability away from Γ wasn't calculated. Intensities are areas, averaged over directions and for a mole of the formula as it's written. A relative one has the largest as 100, and is null where symmetry forbids the line. Brackets give the direction of the field that is absorbed. Only the main shares of the kinetic energy are given.", "The remaining notes are on the crystal's structure and ground state.", "The gap of a halide in r²SCAN is typically 25 to 35% too narrow, by our tests."], "caution": "The crystal's structure or ground state is in some doubt; see the notes after the results.", "values": {"infrared_active_lines": 9, "strongest_line_cm-1": 1014, "its_intensity_km_per_mol": 2333, "total_intensity_km_per_mol": 4363, "highest_polar_longitudinal_frequency_cm-1": 1233, "lines": [{"frequency_cm-1": 82, "symmetry": "Eu (⊥ c)", "relative_intensity": 6, "raman_active": false, "kinetic_energy": "F 63%, Ba 35%"}, {"frequency_cm-1": 83, "symmetry": "Eg", "relative_intensity": null, "raman_active": true, "kinetic_energy": "F 91%", "motion": "shifts BF₄ groups"}, {"frequency_cm-1": 94, "symmetry": "A2g", "relative_intensity": null, "raman_active": false, "kinetic_energy": "F 100%", "motion": "turns BF₄ groups"}, {"frequency_cm-1": 97, "symmetry": "Eu (⊥ c)", "relative_intensity": 2, "raman_active": false, "kinetic_energy": "F 76%, Ba 21%", "motion": "turns BF₄ groups"}, {"frequency_cm-1": 98, "symmetry": "A1u", "relative_intensity": null, "raman_active": false, "kinetic_energy": "F 100%", "motion": "turns BF₄ groups"}, {"frequency_cm-1": 132, "symmetry": "A2u (∥ c)", "relative_intensity": 6, "raman_active": false, "kinetic_energy": "Ba 56%, F 41%"}, {"frequency_cm-1": 142, "symmetry": "Eg", "relative_intensity": null, "raman_active": true, "kinetic_energy": "F 96%", "motion": "turns BF₄ groups"}, {"frequency_cm-1": 176, "symmetry": "A1g", "relative_intensity": null, "raman_active": true, "kinetic_energy": "F 88%", "motion": "shifts BF₄ groups"}, {"frequency_cm-1": 359, "symmetry": "Eg", "relative_intensity": null, "raman_active": true, "kinetic_energy": "F 100%", "motion": "bends BF₄ groups"}, {"frequency_cm-1": 362, "symmetry": "Eu (⊥ c)", "relative_intensity": 0, "raman_active": false, "kinetic_energy": "F 100%", "motion": "bends BF₄ groups"}, {"frequency_cm-1": 515, "symmetry": "Eu (⊥ c)", "relative_intensity": 3, "raman_active": false, "kinetic_energy": "F 92%", "motion": "bends BF₄ groups"}, {"frequency_cm-1": 528, "symmetry": "Eg", "relative_intensity": null, "raman_active": true, "kinetic_energy": "F 93%", "motion": "bends BF₄ groups"}, {"frequency_cm-1": 528, "symmetry": "A2u (∥ c)", "relative_intensity": 0, "raman_active": false, "kinetic_energy": "F 90%", "motion": "bends BF₄ groups"}, {"frequency_cm-1": 533, "symmetry": "A1g", "relative_intensity": null, "raman_active": true, "kinetic_energy": "F 93%", "motion": "bends BF₄ groups"}, {"frequency_cm-1": 776, "symmetry": "A2u (∥ c)", "relative_intensity": 0, "raman_active": false, "kinetic_energy": "F 100%", "motion": "stretches B–F symmetrically"}, {"frequency_cm-1": 779, "symmetry": "A1g", "relative_intensity": null, "raman_active": true, "kinetic_energy": "F 100%", "motion": "stretches B–F symmetrically"}, {"frequency_cm-1": 1014, "symmetry": "Eu (⊥ c)", "relative_intensity": 100, "raman_active": false, "kinetic_energy": "B 80%, F 20%", "motion": "stretches B–F antisymmetrically"}, {"frequency_cm-1": 1040, "symmetry": "Eg", "relative_intensity": null, "raman_active": true, "kinetic_energy": "B 80%, F 20%", "motion": "stretches B–F antisymmetrically"}, {"frequency_cm-1": 1107, "symmetry": "A2u (∥ c)", "relative_intensity": 69, "raman_active": false, "kinetic_energy": "B 79%, F 21%", "motion": "stretches B–F antisymmetrically"}, {"frequency_cm-1": 1122, "symmetry": "A1g", "relative_intensity": null, "raman_active": true, "kinetic_energy": "B 81%, F 19%", "motion": "stretches B–F antisymmetrically"}]}, "structure": {"cell": {"a": 5.208, "c": 17.874}, "sites": [["Ba", "3a", 0, 0, 0], ["B", "6c", 0, 0, 0.2298], ["F", "6c", 0, 0, 0.1525], ["F", "18h", 0.1456, 0.8544, 0.2581]], "relaxed_in": "r²SCAN", "starting_structure": "a calculated one from the Alexandria database"}, "ground_state": {"method": "r²SCAN", "program": "dft", "energy_above_hull_meV_per_atom": 14, "magnetic_order": "none"}, "notes_on_the_results": {"notes": ["The Born charges, as means over directions and each element's atoms, are 2.65 for Ba, 2.35 for B and −0.92 for F. A line's dipole needn't follow from the mean Born charges, since their principal values run from −1.71 to −0.56 for F.", "The remaining notes are on the crystal's structure and ground state.", "The crystal's relaxation began in space group C2/m with 11 atoms in the primitive cell, and ended within 0.03 Å of the higher symmetry of space group R-3m.", "The crystal lies 14 meV per atom above another structure of this formula, a measured one (COD 2016138) in space group C2/m."]}, "run_times": {"this_property": ["r²SCAN DFPT Γ-point phonons, permittivity and Born charges with their ground state (11 atoms, 75 k-points): 2.6 min on 16 vCPUs (Intel Xeon)."]}}